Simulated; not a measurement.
{"material": "amorphous SiO₂/largely crystalline HfO₂ with an oxide layer of 50% Lu and 50% P", "family": "dipole layers between amorphous silica and largely crystalline hafnia", "design": {"dopant": "P", "codopant": "Lu", "share": 50}, "added_cations_1e14_per_cm2": {"Lu": 3.63, "P": 3.63}, "method": "Learned potentials made this structure. NEP89 quenched the two films, and PET-MAD relaxed them, and then, with every mass set to 25 u, melted the middle of the stack at 5000 K, held it at 3200 K for 4.5 ps, cooled it to 1400 K in 9 ps and then to 100 K, and relaxed it. r²SCAN at 500 eV (PAW, Γ point, dipole correction) then relaxed it for up to 12 steps, towards 0.12 eV/Å. Atoms tagged 0 stayed where the potentials put them, and those tagged 2 moved as one body. The undoped stacks' and crystalline oxides' values were calculated beforehand in the DFT code, with the same PAW files. A threshold shift is the vacuum step of a blank, which is the same stack with a layer of HfO₂, less this stack's. In trials with P alone, no chain of bonds joined the silica to the hafnia in 3 of 16 cells. The shift of such a cell is that of two separate faces with the oxide between them, and not of a bonded gate stack.", "check_against_measurements": "This method missed its check: for six elements, differences between mean shifts were 0.32 V off, where 0.25 was allowed and predicting no change gives 0.44. That supports a large change's direction, and not its size. The other quantities are unchecked. No measured shift was compared for Lu. No measured shift was compared for P.", "limits": "There is no silicon channel, gate metal or fixed charge, and the layer was put at the interface by hand. The potentials have no explicit long-range electrostatics. PET-MAD's energies favour large dipoles more than r²SCAN's do, so it probably exaggerates differences between layers. The slab's free faces can set its gap. The melt's height is fixed by an assumed volume for each oxide, which the added thickness mostly repeats.", "note": "This is one small glass. Its step scatters from glass to glass by 0.6 to 1.2 V, depending on the layer, so only the mean of many is a prediction. A state's shares are as the DFT code divides it among the atoms, and another division would give other shares.", "zero_of_the_shifts": "The blank only adds HfO₂ to HfO₂, which should shift nothing, yet its vacuum step lies 0.26 ± 0.05 V from that of the stack with no layer, for an unknown cause. So the zero of these shifts is unsure by about that much, and those from the blank were mostly more negative than the measured ones.", "threshold_shift_of_all_cells_V": {"mean": -0.295, "standard_error": 0.094, "cells": 126, "mean_from_the_stack_with_no_layer": -0.034}, "r2SCAN": {"vacuum_step_hafnia_less_silica_eV": -2.571, "slab_gap_eV": 2.822, "highest_filled_state_shares": {"Si": 0.03, "O": 0.89, "Hf": 0.01, "P": 0.0, "Lu": 0.07}, "lowest_empty_state_shares": {"Si": 0.0, "O": 0.42, "Hf": 0.58, "P": 0.0, "Lu": 0.0}, "threshold_shift_V": 1.411, "largest_force_left_eV_per_angstrom": 0.062, "dopants": {"Lu": {"effective_coordination_number": 4.51, "oxygen_bond_angstrom": 2.161, "share_of_its_oxygens_on_Si": 0.39, "share_of_its_oxygens_on_Hf": 0.39}, "P": {"effective_coordination_number": 3.95, "oxygen_bond_angstrom": 1.538, "share_of_its_oxygens_on_Si": 0.06, "share_of_its_oxygens_on_Hf": 0.69}}, "Si_O_Si_bridges": 45, "oxygens_on_one_Si": 7, "O_O_bonds": 0}, "structure_from_the_learned_potentials": {"cell_angstrom": [10.5, 10.5, 30.0], "elements": "Si Si O O Si O Si O Si Si O O O O O O Si O O Si O O Si O O O O O Si O O O O Si O O Si Si O O Si O Si Si O O Si Si O O O O O O Si O O O O O O O Si O O Si O Si Si O O Si O O O O O O Hf O Hf O O O Hf O O O O O O O Hf O O Hf O O O Hf O Hf Hf Hf Hf O Hf O Hf Hf O Hf O O O O O Hf O O Hf Hf O O Hf Hf O O O O O O O O O Hf Hf O O O Hf O Hf Hf P O P O O O P O P O O O O O Lu O O Lu O O Lu Lu O O", "tags": "010100001110000111011110010011111110011000011100010101100011100111101110222111122111211111221222111121221221211221212112212121111211122211211112111111111111111111111111", "positions_angstrom": [[4.026, 0.804, 6.142], [8.75, 4.588, 10.206], [7.85, 9.579, 5.296], [8.052, 6.046, 9.932], [6.425, 9.243, 6.054], [7.815, 1.216, 8.51], [9.622, 6.257, 5.971], [5.628, 2.714, 8.789], [5.06, 7.837, 10.978], [2.811, 2.422, 10.773], [2.006, 5.58, 11.833], [0.784, 2.546, 5.451], [5.471, 4.987, 5.502], [0.204, 5.222, 5.271], [9.85, 6.064, 7.59], [6.003, 7.699, 9.653], [7.069, 2.326, 9.394], [1.871, 9.902, 9.548], [6.724, 6.075, 7.563], [6.639, 6.287, 9.169], [10.295, 4.617, 9.75], [3.669, 3.692, 10.26], [1.906, 4.347, 12.831], [9.876, 7.841, 5.624], [8.093, 5.905, 5.462], [4.74, 9.356, 11.387], [2.8, 4.302, 5.39], [1.184, 4.244, 7.464], [7.249, 7.258, 13.043], [6.81, 1.911, 10.921], [1.735, 6.09, 9.111], [2.108, 1.914, 9.4], [3.274, 4.398, 13.831], [4.718, 4.009, 9.081], [5.608, 5.173, 9.716], [3.598, 0.368, 7.675], [8.024, 10.09, 8.419], [2.153, 6.595, 10.593], [5.847, 7.152, 12.21], [4.524, 2.376, 5.986], [1.084, 0.961, 5.754], [5.212, 10.276, 5.67], [9.383, 9.387, 5.866], [8.758, 9.472, 11.433], [8.8, 3.973, 11.643], [3.642, 1.247, 11.467], [1.238, 4.073, 5.852], [2.177, 0.593, 8.464], [4.113, 4.438, 7.643], [3.719, 10.274, 14.062], [6.049, 7.687, 5.655], [3.669, 7.107, 10.611], [2.629, 0.649, 5.274], [8.238, 9.488, 9.89], [6.984, 1.311, 12.413], [6.734, 9.429, 7.656], [9.28, 9.691, 7.471], [1.032, 0.646, 7.342], [7.993, 3.61, 9.172], [1.841, 2.991, 11.947], [1.12, 7.781, 10.914], [10.432, 10.447, 5.173], [4.257, 4.004, 6.085], [8.068, 0.122, 12.305], [7.73, 5.828, 13.52], [1.319, 9.372, 10.994], [10.336, 9.883, 11.402], [0.467, 5.274, 8.484], [4.011, 10.44, 12.386], [8.376, 8.07, 12.144], [2.331, 9.668, 12.253], [6.55, 6.152, 5.969], [5.428, 9.846, 24.015], [7.893, 8.427, 22.673], [2.878, 9.97, 24.129], [1.081, 0.836, 18.134], [9.963, 2.536, 15.038], [0.205, 1.226, 22.118], [3.408, 4.697, 20.03], [10.401, 9.998, 24.172], [9.729, 1.424, 23.819], [4.29, 9.746, 19.44], [0.077, 8.244, 22.056], [4.936, 3.445, 19.618], [9.496, 4.761, 23.686], [9.593, 10.454, 19.612], [10.335, 8.156, 18.919], [9.665, 5.445, 18.821], [7.089, 2.978, 20.974], [10.48, 4.945, 21.925], [2.989, 6.628, 24.056], [7.918, 4.575, 22.502], [4.036, 6.737, 17.208], [0.493, 3.086, 23.965], [8.362, 6.453, 24.146], [6.649, 10.032, 22.446], [6.447, 1.621, 18.86], [0.869, 6.432, 16.626], [5.242, 5.216, 21.994], [2.673, 10.071, 18.028], [5.457, 1.371, 22.21], [3.73, 8.046, 20.289], [4.132, 8.31, 23.567], [1.822, 3.082, 22.44], [10.04, 9.818, 17.652], [2.645, 8.337, 22.153], [1.534, 10.033, 22.522], [7.288, 4.047, 18.921], [4.184, 1.124, 23.82], [5.994, 10.146, 18.347], [7.951, 8.978, 18.209], [9.555, 8.102, 23.724], [0.302, 6.513, 24.028], [3.37, 7.66, 15.685], [2.723, 4.875, 22.212], [6.632, 10.205, 16.385], [5.71, 1.814, 24.827], [0.956, 6.529, 18.706], [4.507, 6.413, 19.501], [8.58, 3.033, 24.528], [6.858, 6.402, 22.629], [0.52, 1.344, 19.988], [7.968, 0.943, 23.098], [2.021, 3.127, 20.389], [4.252, 5.011, 23.721], [7.134, 8.178, 16.318], [8.013, 6.665, 20.764], [1.754, 10.164, 20.434], [6.931, 8.152, 14.395], [3.409, 3.088, 23.89], [6.968, 9.722, 20.416], [2.025, 6.511, 20.444], [7.054, 6.228, 16.89], [5.481, 6.84, 24.003], [2.662, 1.219, 22.298], [1.616, 6.537, 22.458], [8.78, 4.468, 20.538], [1.278, 9.481, 16.528], [5.941, 4.366, 24.507], [2.543, 5.197, 18.254], [8.59, 8.56, 20.124], [5.436, 8.19, 17.519], [8.282, 4.857, 17.332], [6.77, 2.88, 23.588], [10.249, 6.935, 15.63], [4.208, 0.343, 17.114], [9.188, 2.339, 16.335], [2.712, 3.184, 15.936], [7.846, 3.129, 16.255], [0.644, 4.441, 13.819], [3.875, 3.874, 15.2], [9.068, 0.893, 16.766], [6.376, 2.928, 19.633], [5.575, 0.642, 12.932], [0.402, 7.438, 14.385], [9.444, 5.578, 15.619], [7.395, 2.312, 13.577], [9.351, 8.031, 16.279], [8.674, 4.005, 13.611], [5.18, 8.286, 21.81], [4.984, 2.892, 14.976], [2.156, 8.869, 14.589], [9.735, 2.867, 20.206], [4.356, 5.078, 16.029], [5.298, 0.812, 15.112], [0.889, 4.111, 15.884], [2.644, 7.982, 18.386], [9.98, 3.24, 17.352]]}, "structure_after_r2SCAN": {"cell_angstrom": [10.5, 10.5, 30.0], "elements": "Si Si O O Si O Si O Si Si O O O O O O Si O O Si O O Si O O O O O Si O O O O Si O O Si Si O O Si O Si Si O O Si Si O O O O O O Si O O O O O O O Si O O Si O Si Si O O Si O O O O O O Hf O Hf O O O Hf O O O O O O O Hf O O Hf O O O Hf O Hf Hf Hf Hf O Hf O Hf Hf O Hf O O O O O Hf O O Hf Hf O O Hf Hf O O O O O O O O O Hf Hf O O O Hf O Hf Hf P O P O O O P O P O O O O O Lu O O Lu O O Lu Lu O O", "tags": "010100001110000111011110010011111110011000011100010101100011100111101110222111122111211111221222111121221221211221212112212121111211122211211112111111111111111111111111", "positions_angstrom": [[4.026, 0.804, 6.142], [8.744, 4.632, 10.177], [7.85, 9.579, 5.296], [8.044, 6.085, 9.917], [6.425, 9.243, 6.054], [7.815, 1.216, 8.51], [9.622, 6.257, 5.971], [5.628, 2.714, 8.789], [5.005, 7.936, 10.876], [2.738, 2.509, 10.732], [2.053, 5.66, 11.717], [0.784, 2.546, 5.451], [5.471, 4.987, 5.502], [0.204, 5.222, 5.271], [9.85, 6.064, 7.59], [5.996, 7.737, 9.604], [7.09, 2.357, 9.357], [1.858, 9.904, 9.533], [6.724, 6.075, 7.563], [6.626, 6.31, 9.156], [10.309, 4.649, 9.779], [3.628, 3.744, 10.214], [1.914, 4.49, 12.767], [9.876, 7.841, 5.624], [8.093, 5.905, 5.462], [4.711, 9.46, 11.301], [2.8, 4.302, 5.39], [1.184, 4.244, 7.464], [7.099, 7.358, 12.982], [6.875, 1.975, 10.902], [1.722, 6.146, 9.031], [2.045, 1.93, 9.387], [3.331, 4.558, 13.686], [4.726, 4.024, 9.071], [5.609, 5.189, 9.724], [3.598, 0.368, 7.675], [8.024, 10.09, 8.419], [2.128, 6.679, 10.49], [5.715, 7.229, 12.143], [4.524, 2.376, 5.986], [1.084, 0.961, 5.754], [5.212, 10.276, 5.67], [9.383, 9.387, 5.866], [8.734, 9.504, 11.435], [8.731, 4.052, 11.637], [3.599, 1.348, 11.404], [1.238, 4.073, 5.852], [2.177, 0.593, 8.464], [4.113, 4.438, 7.643], [3.614, 10.611, 13.958], [6.049, 7.687, 5.655], [3.611, 7.264, 10.456], [2.629, 0.649, 5.274], [8.221, 9.518, 9.903], [6.993, 1.348, 12.369], [6.734, 9.429, 7.656], [9.28, 9.691, 7.471], [1.032, 0.646, 7.342], [8.02, 3.638, 9.134], [1.801, 3.094, 11.94], [1.045, 7.808, 10.862], [10.432, 10.447, 5.173], [4.257, 4.004, 6.085], [8.095, 0.177, 12.332], [7.514, 5.926, 13.518], [1.275, 9.388, 10.953], [10.315, 9.908, 11.422], [0.467, 5.274, 8.484], [3.99, 10.554, 12.294], [8.29, 8.109, 12.125], [2.315, 9.71, 12.186], [6.55, 6.152, 5.969], [5.156, 10.319, 23.811], [7.622, 8.9, 22.468], [2.607, 10.443, 23.924], [0.865, 1.276, 17.958], [9.95, 2.859, 15.002], [-0.056, 1.7, 21.928], [3.143, 5.129, 19.817], [10.13, 10.47, 23.967], [9.458, 1.896, 23.614], [4.051, 10.183, 19.278], [-0.204, 8.711, 21.849], [4.683, 3.913, 19.342], [9.225, 5.233, 23.481], [9.343, 10.918, 19.443], [10.117, 8.611, 18.789], [9.427, 5.907, 18.619], [6.794, 3.475, 20.742], [10.212, 5.452, 21.735], [2.718, 7.1, 23.852], [7.646, 5.048, 22.297], [3.848, 7.165, 17.044], [0.222, 3.559, 23.761], [8.091, 6.926, 23.942], [6.378, 10.504, 22.241], [6.193, 2.058, 18.655], [0.72, 6.899, 16.456], [4.976, 5.662, 21.799], [2.479, 10.532, 17.848], [5.186, 1.844, 22.005], [3.472, 8.484, 20.094], [3.861, 8.782, 23.362], [1.551, 3.555, 22.235], [9.847, 10.235, 17.49], [2.374, 8.809, 21.948], [1.263, 10.506, 22.318], [7.059, 4.458, 18.656], [3.913, 1.596, 23.615], [5.767, 10.556, 18.166], [7.753, 9.38, 18.055], [9.283, 8.575, 23.519], [0.031, 6.986, 23.823], [3.176, 8.057, 15.522], [2.452, 5.347, 22.007], [6.476, 10.567, 16.218], [5.439, 2.286, 24.623], [0.714, 6.993, 18.51], [4.247, 6.844, 19.327], [8.309, 3.506, 24.323], [6.587, 6.874, 22.424], [0.246, 1.811, 19.787], [7.697, 1.416, 22.893], [1.767, 3.575, 20.192], [3.981, 5.483, 23.516], [6.957, 8.568, 16.165], [7.753, 7.118, 20.584], [1.485, 10.645, 20.259], [6.774, 8.336, 14.272], [3.138, 3.56, 23.685], [6.714, 10.181, 20.224], [1.771, 6.955, 20.243], [6.833, 6.64, 16.77], [5.21, 7.312, 23.798], [2.391, 1.691, 22.093], [1.345, 7.01, 22.254], [8.484, 4.939, 20.327], [1.073, 9.906, 16.376], [5.67, 4.839, 24.303], [2.27, 5.602, 18.052], [8.354, 9.026, 19.953], [5.235, 8.609, 17.374], [8.099, 5.296, 17.103], [6.499, 3.353, 23.383], [10.088, 7.346, 15.454], [4.045, 0.744, 16.947], [9.085, 2.732, 16.246], [2.638, 3.514, 15.84], [7.776, 3.554, 16.021], [0.714, 4.726, 13.808], [3.818, 4.209, 15.135], [8.834, 1.308, 16.678], [6.12, 3.386, 19.379], [5.56, 0.7, 12.823], [0.21, 7.854, 14.203], [9.327, 5.97, 15.472], [7.274, 2.344, 13.597], [9.171, 8.424, 16.12], [8.508, 4.132, 13.592], [4.926, 8.734, 21.622], [5.008, 3.301, 15.071], [1.977, 9.287, 14.429], [9.484, 3.351, 20.117], [4.167, 5.494, 15.904], [5.244, 1.209, 14.92], [0.834, 4.51, 15.875], [2.425, 8.43, 18.207], [9.822, 3.622, 17.296]]}, "run_times": ["melt and quench of 2 cells with the learned potential PET-MAD, 64 runs (168 atoms): 2,691 to 5,800 s each on 4 vCPUs (AMD EPYC, Intel Xeon).", "r²SCAN relaxation, 128 runs (168 atoms): 142 to 1,393 s each on 16 vCPUs (AMD EPYC, Intel Xeon).", "HSE06 single point, 4 runs (168 atoms): 432 to 876 s each on 16 vCPUs (AMD EPYC, Intel Xeon)."]}